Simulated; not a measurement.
{"formula": "ThAu2P2", "space_group": "P-3m1", "property": "relaxed structure and formation energy", "method": {"name": "r²SCAN", "program": "our DFT code", "known_error": "On compounds other than oxides and halides in our tests, it missed measured formation enthalpies by 0.06 eV per atom and volumes by 1.6% on average. Its competing phases and elements may have used any of our builds. Put on one zero, their energies agreed within 0.13 meV per atom in nine of ten, but about one magnetic run in fifty ended in another state."}, "notes": ["A learned potential took the relaxation's first steps, and DFT finished it. No distortion of lower symmetry was looked for, except any that an order of spins or orbitals brings, so the crystal may be unstable against one.", "The values with spin–orbit coupling rest on a further run, with no atom moved. All the others leave it out. In our tests on ThN and ThTe, the coupling raised the formation energy by 0.01 eV per atom in our DFT code, but by 0.06 and 0.03 in VASP.", "The hull is built from a list of measured and predicted phases of these elements, in the same method. Most of those were relaxed by a learned potential and then loosely by DFT, which in a few left the potential's cell as it was.", "In our tests the cohesive energies of 22 transition metals missed by 0.4 eV per atom on average, and a compound carries its elements' errors in proportion.", "In our tests the cohesive energies of Th to Cm missed by up to 1 eV per atom.", "The formation energy is relative to fcc Th, fcc Au and black P (measured enthalpies usually start from red P or else from white P, which lies higher).", "Our list of phases has no other structure of this formula, so none was compared.", "Thorium has no stable isotope, so this crystal is radioactive."], "caution": "Some of these results are doubtful; see the notes after them.", "structure": {"cell": {"a": 4.227, "c": 6.735}, "sites": [["Th", "1a", 0, 0, 0], ["Au", "2d", "1/3", "2/3", 0.3317], ["P", "2d", "1/3", "2/3", 0.751]], "relaxed_in": "r²SCAN", "before_relaxation": {"source": "a guess, made by putting other elements into another crystal's structure, and relaxing or resizing it with learned potentials", "space_group": "P-3m1", "cell": {"a": 4.223, "c": 6.67}, "sites": [["Th", "1a", 0, 0, 0], ["Au", "2d", "1/3", "2/3", 0.3417], ["P", "2d", "1/3", "2/3", 0.7528]]}}, "values": {"formation_energy_eV_per_atom": -0.746, "energy_above_hull_meV_per_atom": 56, "cohesive_energy_eV_per_atom": 4.66, "band_gap_eV": 0.41, "gap_is_direct": false, "least_direct_gap_eV": 0.74, "density_g_per_cm3": 10.96, "volume_Å3_per_atom": 20.84, "magnetic_order": "none", "formation_energy_with_spin_orbit_eV_per_atom": -0.747, "band_gap_with_spin_orbit_eV": 0.36, "least_direct_gap_with_spin_orbit_eV": 0.67, "dimensions_of_bonding": 3, "is_polar": false, "nearest_neighbours_Å": {"Au–P": 2.5, "Th–P": 2.96}, "neighbours": {"Th": "6 P at 2.96 Å and 6 Au at 3.31 Å [ThP₆ octahedron]", "Au": "4 P (3 at 2.50 and 1 at 2.82 Å) and 3 Th at 3.31 Å [AuP₄, with angles of 103 and 115°]", "P": "4 Au (3 at 2.50 and 1 at 2.82 Å) and 3 Th at 2.96 Å"}, "shortest_distances_of_other_pairs_Å": {"Au–Au": 3.33}, "lowest_mixture_of_other_formulas": [{"formula": "Th3P4", "space_group": "I-43d", "share_of_atoms": 0.467, "formation_energy_eV_per_atom": -1.63, "structure_is_from": "the Materials Project"}, {"formula": "AuP", "space_group": "Imma", "share_of_atoms": 0.267, "formation_energy_eV_per_atom": -0.157, "structure_is_from": "Alexandria"}, {"formula": "Au", "share_of_atoms": 0.267}], "energy_above_that_mixture_meV_per_atom": 56}, "notes_on_the_results": {"notes": ["With a gap as narrow as this crystal's, r²SCAN can put the wrong valley lowest, as it does in Ge.", "Through its 6 P, Th shares edges with 6 Th and 6 Au, and corners with 12 Au. Through its 4 P, Au shares edges with 3 Th and 3 Au, and corners with 6 Th and 6 Au (Au–P–Au 115°).", "The relaxed crystal is itself among the listed phases, one built by analogy with a form of ThCu₂P₂.", "No moments survive from a start with parallel spins.", "The band gap is indirect, from Γ to L. The least direct gap lies at a point near k = (0.01, 0, 0.31). Here k is in the reciprocal axes of the conventional cell.", "In r²SCAN, a gap as narrow as this crystal's is often half the real one, or less."]}, "run_times": {"relaxation_and_ground_state": ["The learned potential PET-MAD, first guess at the structure, which DFT may not use (5 atoms): 12 s on 4 vCPUs (Intel Xeon).", "Our DFT code, r²SCAN single point, 4 runs (5 atoms): from 7 s (144 k-points) to 10 s (576 k-points) on 4 vCPUs (Intel Xeon), summing to 34 s.", "Our DFT code, r²SCAN relaxation (5 atoms, 240 k-points, 6 steps): 17 s on 4 vCPUs (Intel Xeon).", "Our DFT code, r²SCAN single point with band energies, 3 runs (5 atoms, 288 k-points): from 9 s (bands at 9 k-points) to 20 s (bands at 173 k-points) on 4 vCPUs (Intel Xeon), summing to 42 s.", "Our DFT code, r²SCAN+SOC single point with band energies (5 atoms, 144 k-points, bands at 10 k-points): 17 s on 4 vCPUs (Intel Xeon).", "Together these used 8.1 vCPU-minutes."]}}